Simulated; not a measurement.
{"formula": "Y5Ge3O", "space_group": "P6_3/mcm", "property": "surface energy and work function", "of": {"face": "(1 0 -1 0)", "termination": "Ge, with Y at 0.47 Å beneath it as cut"}, "method": {"name": "r²SCAN on a slab", "program": "dft", "known_error": "In our r²SCAN tests, work functions were 0.2 eV too low on average and up to 0.7 (37 faces of 16 crystals), and five elements' mean surface energies within 21% of measurement; compounds' are untested."}, "notes": ["The surface stress is rough: in our test on one face of a metal, it went from 0.8 to 1.9 N/m with the mesh and the thickness.", "The cut breaks 22.6 Y–Ge (3.02 to 3.14 Å) and 15.1 Y–Y (3.68 Å) bonds per nm², for the two new faces together.", "The slab is bare and stoichiometric. A learned potential (PET-OMat) chose its cut and starting positions, from which r²SCAN relaxed it. A reconstruction may have been missed, and no other thickness was tried."], "structure": {"cell": {"a": 8.433, "c": 6.286}, "sites": [["Y", "4d", "1/3", "2/3", 0], ["Y", "6g", 0.2306, 0, 0.25], ["Ge", "6g", 0.6024, 0, 0.25], ["O", "2b", 0, 0, 0]], "relaxed_in": "r²SCAN", "starting_structure": "a guess, made by putting other elements into another crystal's structure, and relaxing or resizing it with learned potentials", "slab": {"atoms": 36, "thickness_A": 14.6, "surface_cell": {"a": 6.29, "b": 8.43, "gamma": 90.0}}}, "values": {"surface_energy_J_per_m2": 1.36, "work_function_eV": 4.26, "tensile_surface_stress_averaged_over_directions_N_per_m": 1.2, "outer_atoms_move_out_from_slab_middle_A": {"Ge": -0.07}}, "ground_state": {"method": "r²SCAN", "program": "dft", "energy_above_hull_meV_per_atom": 7, "magnetic_order": "none"}, "run_times": {"this_property": ["The learned potential PET-OMat, first guess at the structure, which DFT may not use (18 atoms): 10 s on 4 vCPUs (AMD EPYC).", "The learned potential PET-OMat, screening and relaxations of candidate slabs, 3 runs (at most 112 atoms): from 53 s (1 face) to 4.2 min (12 faces) on 16 vCPUs (AMD EPYC), summing to 6.2 min.", "r²SCAN relaxation in a fixed cell, 4 runs (cell with vacuum): from 32 s (36 atoms, 30 k-points, 4 steps) to 3.9 min (72 atoms, 15 k-points, 7 steps) on 16 vCPUs (AMD EPYC), summing to 7.9 min.", "r²SCAN single point, 8 runs: from 15 s (18 atoms, 539 k-points) to 4.4 min (90 atoms, 24 k-points, cell with vacuum) on 16 vCPUs (AMD EPYC), summing to 12 min.", "Together these used 7.0 vCPU-hours.", "These runs were for 4 cuts of its faces together."]}}